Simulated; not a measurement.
{"subject": "A step of wet etching: the B–O bond of B(OH)₂–OPO(OH)₂, attacked in water by water, helped by H₃PO₄, with 3 further water molecules", "context": "The cluster is a free molecule that stands for one site of borophosphosilicate glass, with no lattice to hold it. The etchant is met in hot phosphoric acid. Clusters and etchants are crossed systematically, so this needn't be a workable etch, and one step's rate isn't a film's etch rate.", "cluster_smiles": "O=P(O)(O)[O:2][B:1](O)O", "etchant_smiles": "[OH2:3].OP(O)(O)=O", "numbered_atoms": "1 is the centre, 2 leaves it, and 3 or an atom like it attacks. Protons on N, O, S and halogens are free to move, so the names are of the starting forms.", "total_charge": 0, "method": {"search": "A learned potential (OrbMol-v2), with a correction for the solvent that we fitted to DFT, searched at random for the complexes, intermediates and saddles, with protons passing directly or by way of the other molecules. It kept only paths on which the named etchant breaks the named bond, though a water may bind the centre too, and which leave the cluster's other bonds whole. So an attack by another of the molecules, on another bond or on a capping group may be faster. Most of that search ran on a quicker network that we taught to copy the potential, which then refined the lowest. All structures are closed shells, so no path by way of radicals, or of the solid's own electrons and holes, was searched.", "structures_and_vibrations": "B3LYP-D4 in PySCF, in a C-PCM continuum of water with SMD's radii (but at least 2 Å for metals), then converged the lowest candidates, followed each saddle downhill to both its ends by relaxations in short steps, and gave the vibrations, by differences of its forces. Its basis is def2-SVP on H to F, and def2-TZVP on heavier atoms without the main groups' f functions, with diffuse functions on N, chalcogens and halogens. Every structure, vibration and energy here is from DFT or beyond. ", "energies": "Final energies are single points by PySCF, in the def2-TZVPD basis with density fitting, in SMD's continuum of water at 25 °C, with SMD18's radii for Br and I and at least 2 Å for each metal. Elements past Kr have def2's scalar-relativistic core potentials, and there is no other relativity, no spin–orbit coupling and no counterpoise correction. The second continuum is C-PCM, with 1.2 times the van der Waals radii (1.32 Å for H, and at least 2.4 Å for metals) and no surface tensions. The values in a vacuum are on the same structures. There most ions with two or more negative charges don't bind their last electrons, which only the basis holds in. CCSD(T) is a composite estimate of its basis limit in a vacuum, with ωB97M-V's solvation energy added: Hartree–Fock in quadruple zeta, MP2's correlation extrapolated from triple and quadruple zeta (both by PySCF), and Psi4's DLPNO-CCSD(T) less its local MP2 in triple zeta, with its normal cut-offs, but for a tight one on pairs and looser ones on triples. The bases are jun-cc-pV(n+d)Z for H, B to F and Al to Cl, cc-pwCVnZ for the d block, and aug-cc-pwCVnZ less its highest diffuse shell for the heavier p block, with core potentials from Cu on. The d block's outer cores and the heavier p block's d shells are correlated, and other cores are frozen. On 14 small reactions of ours, the local approximation was 0.014 eV (0.6% of their mean size) from canonical CCSD(T) on average, and at most 0.04 eV (3%), and bound every complex a little too weakly.", "charges_and_bond_orders": "Charges, Wiberg's bond orders (both in intrinsic atomic orbitals) and frontier levels are ωB97M-V's in SMD. Atoms are numbered by their lines in that point's own structure, and angles are in degrees.", "free_energies": "A free energy adds to each method's energy the zero-point and thermal terms of a rigid rotor and harmonic oscillator, with Grimme's free-rotor entropy for soft modes, at 1 mol/L. Each state is the lowest arrangement that was found for it, with no symmetry number or entropy of conformers, so values are for one bond. Changes of conformer and of hydrogen bonds, the moves of protons away from an intermediate's centre or within the reactants' and products' complexes, and a metal's uptake of water are all taken to be fast.", "barriers_and_rates": "The barrier is the largest rise in free energy along the path, from the separate reactants, their complex, or any intermediate that is reached before that rise's top. B3LYP-D4, with estimated thermal terms, judges which minima off the path are so reached. But where such a minimum seemed deep enough to raise the barrier, and its way in lay within about 30 kJ/mol of that top, ωB97M-V at 25 °C settles it for all methods. Every method's barrier is along the path that is lowest by ωB97M-V, which needn't be its own lowest. Rates are Eyring's, with no tunnelling or recrossing. The continuum is that of pure water at 25 °C at every temperature, which is a rough stand-in for a hot or concentrated bath, and its own entropy is counted in the energy. Bringing molecules together costs a gas's entropy here, so a barrier from the separate reactants probably grows too fast with temperature, by roughly 15 kJ/mol in 100 K, and these rates give no reliable activation energy."}, "known_errors": "These calculations missed their check against measurements, in every method. On 31 measured rates of molecules in water, ωB97M-V's barriers are 13 kJ/mol (17%) off on average, which is over a hundredfold in rate. It orders 49 of 53 clearly different pairs of molecules' rates rightly, but its differences are about as far off as the measured ones are large. Against 19 etch rates of Si, Ge and their compounds, each taken as one site's barrier, it's 27 kJ/mol (30%) off, and orders only 16 of 21 clear pairs rightly, so it doesn't predict selectivities. Its 22 activation energies are 30 kJ/mol (51%) too low on average. No molecule tested an oxidation, fluoride's attack on Si, or any bond of Si or Ge but Si–O, and nothing tested HfO₂, ZrO₂, a low-k film or any III–V compound but AlN. For four reactions of fluoroborates, ωB97M-V's barriers are 16 kJ/mol (17%) off on average. Water's own path also runs in such a bath, so a barrier above water's doesn't mean that this etchant slows the step. In our own tests, three new searches in place of the one, with an earlier and less thorough way of following them up, moved 102 barriers by 4 kJ/mol (6%) on average, 13 of them by over 10, and by at most 26. Converging and vibrating the structures again in a triple-zeta basis on every atom moved 21 smaller cases' barriers by 1.2 kJ/mol (1.4%) on average, and by at most 4. The forces leave out the grid's response. Adding it, on a finer grid, moved 34 structures' free energies by 0.3 kJ/mol on average (0.4% of a typical barrier), and by at most 3.", "separate_reactants": {"about": "The zero of every level is the cluster alone at 1 mol/L, and the etchant together with its waters at 1 mol/L, each in the continuum.", "cluster": {"centre": "B6", "centre's_charge": 1.01, "centre's_neighbours": [{"atoms": "B6–O5", "group": "O(P), which leaves", "length_ang": 1.401, "bond_order": 0.86, "charge": -0.83, "hydrogen_bonds_accepted": 0}, {"atoms": "B6–O7", "group": "OH", "length_ang": 1.354, "bond_order": 1.05, "charge": -0.73, "hydrogen_bonds_accepted": 0, "angle_from_the_leaving_atom": 119}, {"atoms": "B6–O8", "group": "OH", "length_ang": 1.359, "bond_order": 1.02, "charge": -0.74, "hydrogen_bonds_accepted": 0, "angle_from_the_leaving_atom": 118}], "highest_filled_eV": -11.485, "lowest_empty_eV": 0.544}, "etchant_with_its_waters": {"molecules": "H₃PO₄ + 4 H₂O", "highest_filled_eV": -11.133}}, "mechanism": "associative: the centre takes a new group, and the bond breaks afterwards", "lowest_path_found": [{"point": "the reactants' complex", "molecules": "BH₄PO₆ + H₃PO₄ + 4 H₂O", "free_energy_at_25_C_kJ_per_mol": {"ωB97M-V": -9.6, "PBE0-D3(BJ)": -19.5, "r²SCAN-D4": -22.1, "LC-ωPBE-D3(BJ)": -12.4, "ωB97M-V in C-PCM": -14.0}, "energy_without_thermal_terms_by_ωB97M-V_kJ_per_mol": -68.9, "centre": "B6", "centre's_charge": 0.97, "centre's_neighbours": [{"atoms": "B6–O5", "group": "O(P), which leaves", "length_ang": 1.395, "bond_order": 0.89, "charge": -0.83, "hydrogen_bonds_accepted": 0}, {"atoms": "B6–O7", "group": "OH", "length_ang": 1.349, "bond_order": 1.07, "charge": -0.75, "hydrogen_bonds_accepted": 0, "angle_from_the_leaving_atom": 119}, {"atoms": "B6–O8", "group": "OH", "length_ang": 1.371, "bond_order": 0.99, "charge": -0.72, "hydrogen_bonds_accepted": 1, "angle_from_the_leaving_atom": 119}]}, {"point": "saddle 1", "what": "Between the two ends of its descents, B6–O16 forms.", "unstable_mode_per_cm": "210i", "that_mode_mostly_changes": ["B6–O16"], "free_energy_at_25_C_kJ_per_mol": {"ωB97M-V": 20.3, "PBE0-D3(BJ)": 14.7, "r²SCAN-D4": 10.3, "LC-ωPBE-D3(BJ)": 20.1, "ωB97M-V in C-PCM": 18.0}, "energy_without_thermal_terms_by_ωB97M-V_kJ_per_mol": -49.0, "centre": "B6", "centre's_charge": 0.92, "centre's_neighbours": [{"atoms": "B6–O5", "group": "O(P), which leaves", "length_ang": 1.433, "bond_order": 0.8, "charge": -0.84, "hydrogen_bonds_accepted": 0}, {"atoms": "B6–O7", "group": "OH", "length_ang": 1.373, "bond_order": 1.0, "charge": -0.76, "hydrogen_bonds_accepted": 0, "angle_from_the_leaving_atom": 121}, {"atoms": "B6–O8", "group": "OH", "length_ang": 1.396, "bond_order": 0.93, "charge": -0.73, "hydrogen_bonds_accepted": 1, "angle_from_the_leaving_atom": 113}, {"atoms": "B6–O16", "group": "OH₂", "length_ang": 1.988, "bond_order": 0.28, "charge": -0.64, "hydrogen_bonds_accepted": 1, "angle_from_the_leaving_atom": 94}]}, {"point": "intermediate 1", "what": "an adduct", "molecules": "BH₆PO₇ + H₃PO₄ + 3 H₂O", "free_energy_at_25_C_kJ_per_mol": {"ωB97M-V": -9.8, "PBE0-D3(BJ)": -19.8, "r²SCAN-D4": -22.8, "LC-ωPBE-D3(BJ)": -17.9, "ωB97M-V in C-PCM": -12.3}, "energy_without_thermal_terms_by_ωB97M-V_kJ_per_mol": -77.8, "centre": "B6", "centre's_charge": 0.91, "centre's_neighbours": [{"atoms": "B6–O5", "group": "O(P), which leaves", "length_ang": 1.467, "bond_order": 0.75, "charge": -0.84, "hydrogen_bonds_accepted": 0}, {"atoms": "B6–O7", "group": "OH₂", "length_ang": 1.548, "bond_order": 0.6, "charge": -0.62, "hydrogen_bonds_accepted": 0, "angle_from_the_leaving_atom": 109}, {"atoms": "B6–O8", "group": "OH", "length_ang": 1.431, "bond_order": 0.86, "charge": -0.74, "hydrogen_bonds_accepted": 1, "angle_from_the_leaving_atom": 111}, {"atoms": "B6–O16", "group": "OH", "length_ang": 1.455, "bond_order": 0.8, "charge": -0.73, "hydrogen_bonds_accepted": 1, "angle_from_the_leaving_atom": 105}]}, {"point": "saddle 2", "what": "Between the two ends of its descents, H23 moves from O8 to O9.", "unstable_mode_per_cm": "386i", "that_mode_mostly_changes": ["O8–H23", "O9–H23"], "free_energy_at_25_C_kJ_per_mol": {"ωB97M-V": 2.0, "PBE0-D3(BJ)": -12.2, "r²SCAN-D4": -17.3, "LC-ωPBE-D3(BJ)": -7.4, "ωB97M-V in C-PCM": 2.9}, "energy_without_thermal_terms_by_ωB97M-V_kJ_per_mol": -63.6, "note": "By ωB97M-V, with the thermal terms, it lies under a neighbouring minimum, and so is no barrier from that side.", "centre": "B6", "centre's_charge": 0.91, "centre's_neighbours": [{"atoms": "B6–O5", "group": "O(P), which leaves", "length_ang": 1.492, "bond_order": 0.71, "charge": -0.87, "hydrogen_bonds_accepted": 0}, {"atoms": "B6–O7", "group": "OH", "length_ang": 1.445, "bond_order": 0.82, "charge": -0.75, "hydrogen_bonds_accepted": 1, "angle_from_the_leaving_atom": 113}, {"atoms": "B6–O8", "group": "OH", "length_ang": 1.501, "bond_order": 0.71, "charge": -0.68, "hydrogen_bonds_accepted": 1, "angle_from_the_leaving_atom": 106}, {"atoms": "B6–O16", "group": "OH", "length_ang": 1.463, "bond_order": 0.78, "charge": -0.74, "hydrogen_bonds_accepted": 1, "angle_from_the_leaving_atom": 107}], "other_changing_bonds": [{"atoms": "O8–H23", "length_ang": 1.263, "bond_order": 0.36}, {"atoms": "O9–H23", "length_ang": 1.158, "bond_order": 0.47}]}, {"point": "intermediate 2", "what": "an adduct", "molecules": "BH₅PO₇⁻ + H₃PO₄ + H₃O⁺ + 2 H₂O", "free_energy_at_25_C_kJ_per_mol": {"ωB97M-V": 2.1, "PBE0-D3(BJ)": -12.5, "r²SCAN-D4": -17.3, "LC-ωPBE-D3(BJ)": -7.7, "ωB97M-V in C-PCM": 1.2}, "energy_without_thermal_terms_by_ωB97M-V_kJ_per_mol": -62.6, "centre": "B6", "centre's_charge": 0.9, "centre's_neighbours": [{"atoms": "B6–O5", "group": "O(P), which leaves", "length_ang": 1.489, "bond_order": 0.71, "charge": -0.86, "hydrogen_bonds_accepted": 0}, {"atoms": "B6–O7", "group": "OH", "length_ang": 1.447, "bond_order": 0.82, "charge": -0.76, "hydrogen_bonds_accepted": 1, "angle_from_the_leaving_atom": 115}, {"atoms": "B6–O8", "group": "OH", "length_ang": 1.493, "bond_order": 0.73, "charge": -0.7, "hydrogen_bonds_accepted": 1, "angle_from_the_leaving_atom": 106}, {"atoms": "B6–O16", "group": "OH", "length_ang": 1.467, "bond_order": 0.77, "charge": -0.73, "hydrogen_bonds_accepted": 1, "angle_from_the_leaving_atom": 104}]}, {"point": "saddle 3", "what": "Between the two ends of its descents, B6–O5 breaks.", "unstable_mode_per_cm": "196i", "that_mode_mostly_changes": ["O5–B6"], "free_energy_at_25_C_kJ_per_mol": {"ωB97M-V": 21.8, "PBE0-D3(BJ)": 10.7, "r²SCAN-D4": 5.6, "LC-ωPBE-D3(BJ)": 17.1, "ωB97M-V in C-PCM": 29.9}, "energy_without_thermal_terms_by_ωB97M-V_kJ_per_mol": -48.7, "centre": "B6", "centre's_charge": 0.92, "centre's_neighbours": [{"atoms": "B6–O5", "group": "O(P), which leaves", "length_ang": 1.878, "bond_order": 0.35, "charge": -0.92, "hydrogen_bonds_accepted": 1}, {"atoms": "B6–O7", "group": "OH", "length_ang": 1.408, "bond_order": 0.91, "charge": -0.73, "hydrogen_bonds_accepted": 1, "angle_from_the_leaving_atom": 101}, {"atoms": "B6–O8", "group": "OH", "length_ang": 1.406, "bond_order": 0.9, "charge": -0.72, "hydrogen_bonds_accepted": 1, "angle_from_the_leaving_atom": 105}, {"atoms": "B6–O16", "group": "OH", "length_ang": 1.417, "bond_order": 0.87, "charge": -0.71, "hydrogen_bonds_accepted": 1, "angle_from_the_leaving_atom": 100}]}, {"point": "the products' complex", "molecules": "2 H₃PO₄ + BH₃O₃ + 3 H₂O", "free_energy_at_25_C_kJ_per_mol": {"ωB97M-V": -21.1, "PBE0-D3(BJ)": -33.8, "r²SCAN-D4": -34.5, "LC-ωPBE-D3(BJ)": -24.4, "ωB97M-V in C-PCM": -26.8}, "energy_without_thermal_terms_by_ωB97M-V_kJ_per_mol": -85.4, "centre": "B6", "centre's_charge": 1.0, "centre's_neighbours": [{"atoms": "B6–O5", "group": "O(P), which leaves", "length_ang": 3.547, "bond_order": 0, "charge": -1.0, "hydrogen_bonds_accepted": 2}, {"atoms": "B6–O7", "group": "OH", "length_ang": 1.379, "bond_order": 0.96, "charge": -0.72, "hydrogen_bonds_accepted": 1}, {"atoms": "B6–O8", "group": "OH", "length_ang": 1.371, "bond_order": 1.0, "charge": -0.75, "hydrogen_bonds_accepted": 0}, {"atoms": "B6–O16", "group": "OH", "length_ang": 1.365, "bond_order": 1.0, "charge": -0.74, "hydrogen_bonds_accepted": 1}]}], "barrier": {"at_25_C_kJ_per_mol": {"ωB97M-V": 31.7, "PBE0-D3(BJ)": 34.1, "r²SCAN-D4": 32.4, "LC-ωPBE-D3(BJ)": 35.0, "ωB97M-V in C-PCM": 43.9}, "range_over_the_methods_kJ_per_mol": 12.2, "that_range_as_percent_of_ωB97M-V's_barrier": 39, "by_ωB97M-V_it_runs": "from intermediate 1 to saddle 3", "its_parts_by_ωB97M-V_kJ_per_mol": {"energy_in_a_vacuum": 69.2, "the_continuum": -40.2, "zero_point_energy": -0.6, "thermal_enthalpy": -3.1, "minus_T_times_entropy": 6.4}, "the_same_rise_by_the_structures'_B3LYP-D4_kJ_per_mol": 28.4}, "rates": [{"celsius": 25, "barrier_by_ωB97M-V_kJ_per_mol": 31.7, "log10_of_the_rate_per_second_with_1_mol_per_L_of_etchant": {"ωB97M-V": 7.2, "PBE0-D3(BJ)": 6.8, "r²SCAN-D4": 7.1, "LC-ωPBE-D3(BJ)": 6.7, "ωB97M-V in C-PCM": 5.1}, "log10_of_the_dilute_rate_constant_from_the_separate_reactants_by_ωB97M-V_L_per_mol_s": 9.0}, {"celsius": 80, "barrier_by_ωB97M-V_kJ_per_mol": 34.9, "log10_of_the_rate_per_second_with_1_mol_per_L_of_etchant": {"ωB97M-V": 7.7, "PBE0-D3(BJ)": 7.6, "r²SCAN-D4": 7.9, "LC-ωPBE-D3(BJ)": 7.5, "ωB97M-V in C-PCM": 6.0}}, {"celsius": 160, "barrier_by_ωB97M-V_kJ_per_mol": 54.0, "log10_of_the_rate_per_second_with_1_mol_per_L_of_etchant": {"ωB97M-V": 6.4, "PBE0-D3(BJ)": 7.6, "r²SCAN-D4": 8.1, "LC-ωPBE-D3(BJ)": 6.9, "ωB97M-V in C-PCM": 5.5}}], "net_reaction": {"about": "That bond's reaction with the neutral reagent, between separate molecules in the continuum with no explicit water, each at 1 mol/L but for water, which is pure. Against eight measured equilibria, ωB97M-V's net reactions are 28 kJ/mol (109%) too favourable for the four in which HF replaces a borate's OH, and 6 (47%) off on average for the rest.", "smiles": "O + O=P(O)(O)OB(O)O >> O=P(O)(O)O + OB(O)O", "free_energy_at_25_C_kJ_per_mol": {"ωB97M-V": -17.3, "PBE0-D3(BJ)": -18.7, "r²SCAN-D4": -18.6, "LC-ωPBE-D3(BJ)": -18.0, "CCSD(T)": -16.2, "ωB97M-V in C-PCM": -17.5}, "energy_without_thermal_terms_by_ωB97M-V_kJ_per_mol": -2.6}, "other_saddles_or_held_points": {"about": "These are the structures' own B3LYP-D4 energies, with no thermal terms, above the reactants' complex. None is on the paths above.", "list": [{"between": ["the products' complex", "intermediate 1"], "is_a_saddle": true, "energy_kJ_per_mol": 31.0, "changing_bonds_ang": ["O–B 2.10", "O–H 1.07", "O–H 1.40"]}]}, "starts_in_the_search": 9892, "series": ["B(OH)₂ bound to a bridge, in which what changes is the group that leaves", "B(OH)₂–OPO(OH)₂ with each etchant"], "structures_ang": {"the separate cluster": ["O 0.282 2.328 1.498", "P 0.463 0.991 0.920", "O 1.900 0.675 0.337", "O 0.117 -0.129 1.980", "O -0.437 0.741 -0.352", "B -0.786 -0.446 -1.008", "O -1.517 -0.388 -2.146", "O -0.376 -1.618 -0.454", "H 2.638 0.786 0.964", "H 0.111 -1.039 1.623", "H -1.740 0.513 -2.430", "H -0.654 -2.414 -0.933"], "the reactants' complex": ["O -0.092 1.809 1.636", "P -0.703 0.556 2.169", "O 0.201 -0.307 3.081", "O -1.958 0.786 3.062", "O -1.105 -0.410 0.973", "B -1.865 -0.278 -0.190", "O -1.812 -1.243 -1.131", "O -2.672 0.821 -0.333", "O -3.854 2.039 1.876", "O 3.253 1.016 -1.894", "P 1.941 0.668 -1.075", "O 2.147 -0.658 -0.426", "O 1.753 1.872 -0.108", "O 0.720 0.716 -2.049", "O 2.467 -0.987 2.212", "O 0.410 -1.365 -3.533", "O 0.454 -2.680 -1.122", "H 1.148 -0.563 2.724", "H -2.719 1.335 2.646", "H -1.058 -1.878 -1.022", "H -3.144 0.838 -1.180", "H -3.753 3.005 1.884", "H -3.577 1.753 0.977", "H 3.223 1.847 -2.401", "H 0.453 -2.060 -2.836", "H 0.993 1.820 0.583", "H 3.168 -0.394 2.527", "H 0.608 -0.094 -2.669", "H 1.175 -1.526 -4.107", "H 2.423 -0.851 1.229", "H 1.123 -2.042 -0.774", "H 0.652 -3.543 -0.729"], "saddle 1": ["O 0.637 2.435 1.355", "P -0.503 1.502 1.592", "O -0.204 0.410 2.681", "O -1.743 2.278 2.119", "O -0.879 0.768 0.268", "B -1.571 -0.422 -0.130", "O -1.298 -1.631 0.461", "O -2.866 -0.175 -0.589", "O -4.022 1.381 1.387", "O 3.962 1.059 -1.839", "P 2.649 0.735 -1.017", "O 2.605 -0.667 -0.506", "O 2.736 1.840 0.071", "O 1.451 1.070 -1.974", "O 1.216 -1.497 1.640", "O -0.590 -0.592 -1.851", "O 1.123 -2.588 -1.814", "H 0.429 -0.319 2.375", "H -2.675 1.923 1.858", "H -0.401 -1.704 0.852", "H -3.358 -0.992 -0.765", "H -4.579 2.093 1.033", "H -3.762 0.834 0.607", "H 4.193 0.396 -2.513", "H -0.069 -1.452 -1.891", "H 1.872 2.057 0.592", "H 1.712 -2.146 2.161", "H 0.646 0.464 -1.925", "H -1.183 -0.578 -2.620", "H 1.807 -1.192 0.905", "H 0.911 -3.294 -1.185", "H 1.754 -1.998 -1.338"], "intermediate 1": ["O 1.946 1.489 1.173", "P 0.458 1.471 1.031", "O -0.226 0.453 2.014", "O -0.157 2.862 1.386", "O 0.069 1.129 -0.428", "B -0.900 0.399 -1.253", "O -1.036 -1.051 -0.727", "O -2.187 1.020 -1.192", "O -2.577 3.050 0.548", "O 3.311 -0.234 -0.133", "P 2.573 -1.223 -1.081", "O 2.158 -0.503 -2.403", "O 3.781 -2.162 -1.474", "O 1.422 -1.944 -0.446", "O 0.945 -1.804 2.223", "O -0.273 0.301 -2.562", "O -2.446 -1.143 1.436", "H 0.268 -0.446 2.129", "H -1.138 2.982 1.104", "H -1.605 -1.140 0.113", "H -2.850 0.607 -1.762", "H -3.226 2.802 1.224", "H -2.562 2.296 -0.098", "H 2.747 0.449 0.391", "H 1.178 -0.198 -2.488", "H 3.567 -2.857 -2.120", "H 1.770 -1.748 2.731", "H -0.137 -1.479 -0.587", "H -0.801 -0.207 -3.196", "H 1.220 -1.952 1.285", "H -1.953 -0.418 1.869", "H -3.342 -0.800 1.293"], "saddle 2": ["O 1.481 2.215 0.567", "P -0.056 1.968 0.783", "O -0.261 1.247 2.161", "O -0.800 3.264 0.777", "O -0.470 1.014 -0.361", "B -1.485 -0.039 -0.653", "O -1.775 -0.886 0.481", "O -2.703 0.688 -1.142", "O -2.961 3.033 -0.600", "O 2.734 -0.048 0.219", "P 2.549 -1.049 -0.874", "O 1.575 -0.610 -2.008", "O 3.944 -1.260 -1.585", "O 2.129 -2.465 -0.365", "O 0.099 -2.624 1.182", "O -0.938 -0.883 -1.716", "O 1.414 -0.646 2.609", "H 0.386 0.471 2.366", "H -2.912 3.566 -1.413", "H -1.985 -0.381 1.280", "H -3.520 0.182 -1.012", "H -2.120 3.232 -0.055", "H -2.871 1.912 -0.879", "H 2.007 1.370 0.390", "H 0.555 -0.734 -1.861", "H 3.944 -1.871 -2.344", "H -0.270 -3.510 1.320", "H -0.653 -2.029 0.893", "H -1.316 -0.659 -2.578", "H 1.295 -2.536 0.232", "H 2.030 -0.466 1.864", "H 0.953 -1.465 2.323"], "intermediate 2": ["O 1.552 2.165 0.447", "P 0.016 1.963 0.720", "O -0.159 1.277 2.117", "O -0.687 3.285 0.720", "O -0.459 1.010 -0.397", "B -1.534 0.021 -0.685", "O -1.868 -0.848 0.422", "O -2.714 0.823 -1.127", "O -2.842 3.207 -0.610", "O 2.702 -0.154 0.099", "P 2.452 -1.141 -0.999", "O 1.499 -0.654 -2.122", "O 3.758 -1.464 -1.832", "O 1.963 -2.528 -0.464", "O 0.001 -2.562 1.196", "O -0.987 -0.785 -1.781", "O 1.465 -0.660 2.541", "H 0.473 0.486 2.316", "H -1.970 3.340 -0.067", "H -2.276 -0.375 1.162", "H -3.549 0.336 -1.068", "H -2.762 3.726 -1.429", "H -2.834 2.133 -0.871", "H 2.045 1.300 0.268", "H 0.468 -0.733 -1.958", "H 4.565 -1.583 -1.302", "H -0.383 -3.432 1.380", "H -0.747 -1.962 0.907", "H -1.358 -1.678 -1.814", "H 1.171 -2.540 0.185", "H 2.053 -0.518 1.765", "H 0.947 -1.454 2.281"], "saddle 3": ["O 1.653 2.232 -0.362", "P 0.476 1.611 0.447", "O 1.129 1.081 1.766", "O -0.471 2.775 0.837", "O -0.216 0.520 -0.341", "B -1.864 -0.369 -0.199", "O -2.653 0.359 -1.110", "O -2.217 -0.241 1.156", "O -2.563 3.018 -0.562", "O 2.714 -1.901 -0.192", "P 2.763 -0.956 -1.367", "O 3.641 -1.685 -2.482", "O 1.328 -0.865 -2.061", "O 3.287 0.432 -1.097", "O 0.555 -2.586 0.856", "O -1.450 -1.684 -0.527", "O -0.181 -0.935 2.757", "H 0.646 0.327 2.239", "H -1.331 2.909 0.266", "H -2.415 0.211 -2.037", "H -2.621 0.614 1.361", "H -3.330 3.280 -0.029", "H -2.718 2.070 -0.807", "H 2.354 1.537 -0.679", "H 3.856 -1.131 -3.252", "H 0.680 -0.359 -1.500", "H -0.205 -2.287 0.249", "H 0.408 -2.050 1.693", "H -1.332 -1.826 -1.478", "H 1.467 -2.286 0.414", "H -1.058 -0.724 2.338", "H -0.329 -1.091 3.702"], "the products' complex": ["O 1.854 2.322 0.515", "P 0.342 2.000 0.238", "O -0.308 1.447 1.549", "O -0.292 3.393 -0.010", "O 0.180 1.045 -0.917", "B -2.850 -0.738 -0.444", "O -3.354 0.545 -0.425", "O -3.698 -1.783 -0.184", "O -2.607 3.158 -1.044", "O 2.571 -2.390 -0.157", "P 3.039 -0.942 -0.517", "O 4.488 -1.137 -1.103", "O 2.156 -0.413 -1.696", "O 3.090 -0.004 0.643", "O 0.132 -2.591 0.680", "O -1.533 -0.963 -0.723", "O 0.948 -0.599 2.433", "H 0.143 0.599 1.929", "H -1.241 3.355 -0.422", "H -4.302 0.578 -0.223", "H -3.260 -2.647 -0.212", "H -3.278 3.708 -0.610", "H -2.864 2.227 -0.847", "H 2.420 1.490 0.578", "H 4.577 -1.777 -1.832", "H 1.364 0.169 -1.425", "H -0.534 -2.103 0.134", "H -0.223 -3.480 0.832", "H -0.963 -0.154 -0.829", "H 1.600 -2.496 0.136", "H 1.809 -0.433 1.992", "H 0.595 -1.386 1.959"]}, "run_times": ["search by a learned potential (OrbMol-v2) plus a model of solvation (32 atoms): 1,046 s on 32 vCPUs (AMD EPYC).", "convergence of saddles, with the descents to their ends, by B3LYP-D4 in C-PCM water, in PySCF, 4 runs (32 atoms): 1,110 to 1,267 s each on 16 vCPUs (AMD EPYC, Intel Xeon).", "relaxation of the lowest candidates by B3LYP-D4 in C-PCM water, in PySCF, 6 runs (32 atoms): 403 to 925 s each on 16 vCPUs (AMD EPYC, Intel Xeon).", "vibrations by B3LYP-D4 in C-PCM water, in PySCF, 8 runs (32 atoms): 1,194 to 2,225 s each on 32 vCPUs (AMD EPYC, Intel Xeon).", "def2-TZVPD single points in PySCF, in four functionals in SMD water, and in ωB97M-V also in C-PCM and a vacuum, 10 runs (32 atoms): 1,157 to 1,731 s each on 8 vCPUs (AMD EPYC, Intel Xeon).", "search by a learned potential (OrbMol-v2) plus a model of solvation, 3 runs (12 to 20 atoms): 113 to 636 s each on 16 vCPUs (AMD EPYC, Intel Xeon).", "relaxation of the lowest candidates by B3LYP-D4 in C-PCM water, in PySCF, 4 runs (3 to 12 atoms): 17 to 162 s each on 4 vCPUs (AMD EPYC).", "vibrations by B3LYP-D4 in C-PCM water, in PySCF, 4 runs (3 to 12 atoms): 7 to 234 s each on 4 vCPUs (AMD EPYC).", "relaxation of the lowest candidates by B3LYP-D4 in C-PCM water, in PySCF, 2 runs (20 atoms): 146 to 182 s each on 8 vCPUs (AMD EPYC).", "vibrations by B3LYP-D4 in C-PCM water, in PySCF, 2 runs (20 atoms): 343 to 352 s each on 16 vCPUs (AMD EPYC, Intel Xeon).", "def2-TZVPD single points in PySCF, in four functionals in SMD water, and in ωB97M-V also in C-PCM and a vacuum, 6 runs (3 to 20 atoms): 18 to 464 s each on 4 vCPUs (AMD EPYC, Intel Xeon).", "search by a learned potential (OrbMol-v2) plus a model of solvation, 3 runs (3 to 8 atoms): 10 to 184 s each on 4 vCPUs (AMD EPYC)."]}